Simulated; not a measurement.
{"formula": "Rb2BaUSe4", "space_group": "P2/m", "property": "electric field gradients and quadrupole couplings", "method": {"name": "r²SCAN+rVV10", "program": "dft", "known_error": "In our tests on 74 crystals, none a known magnet or with a U, 83 quadrupole couplings lay typically 10% from the measured ones, but small ones can be far off, and in four salts with nearly degenerate d orbitals Fe's Mössbauer splittings were mostly 1.6 to 3 times too large."}, "notes": ["The gradients are for atoms at rest. Vzz is the tensor's principal value of largest size. A coupling is the size of eQVzz/h, for the isotope's tabulated quadrupole moment Q (Stone, IAEA, INDC(NDS)-0833, 2021). A site's number counts its element's sites in the structure's order.", "Spin–orbit coupling is left out, which can move the gradients at and beside U. In our tests it moved some heavy elements' by next to nothing, and Bi's in Bi₂Se₃ by over half.", "The gradients are those of the magnetic state, whose order, uneven filling of the orbitals or slight distortion can give a site a gradient or an asymmetry that the structure's symmetry forbids. Where it makes a site's atoms differ, the largest is given. An NQR line leaves out the hyperfine field of that order, which would split it.", "The remaining notes are on the crystal's structure and ground state.", "A partly filled 5f shell has several states in r²SCAN, and a calculation can end in one that is up to 0.1 eV per atom above the lowest, with another gap and another ranking of the magnetic orders.", "The ground state's moments on uranium are the spins alone, without the orbital moments that spin–orbit coupling brings. The real moments on uranium, and their order, may be quite different, or they may vanish.", "r²SCAN puts the filled 5f levels of uranium too high and the empty ones too low, so the real gap may be much wider than r²SCAN's.", "r²SCAN+rVV10 can choose the wrong magnetic order, or give one to a crystal that really has none."], "caution": "Some of these results are doubtful; see the notes after them.", "structure": {"cell": {"a": 7.884, "b": 4.452, "c": 8.247, "beta": 108}, "sites": [["Rb", "1a", 0, 0, 0], ["Rb", "1e", 0.5, 0.5, 0], ["Ba", "1f", 0, 0.5, 0.5], ["U", "1g", 0.5, 0, 0.5], ["Se", "2m", 0.2759, 0, 0.706], ["Se", "2n", 0.2926, 0.5, 0.3002]], "relaxed_in": "r²SCAN+rVV10", "starting_structure": "a calculated one from the Alexandria database"}, "values": {"sites": {"Rb1": {"Vzz_1e21_V_per_m2": -3.02, "asymmetry": 0.19, "Vzz_axis": "at 39° to its shortest bond (to Se)", "isotope": "87Rb", "quadrupole_coupling_size_MHz": 9.75, "highest_NQR_line_MHz": 4.9}, "Rb2": {"Vzz_1e21_V_per_m2": -4.7, "asymmetry": 0.48, "Vzz_axis": "at 41° to its shortest bond (to Se)", "isotope": "87Rb", "quadrupole_coupling_size_MHz": 15.2, "highest_NQR_line_MHz": 7.86}, "Ba": {"Vzz_1e21_V_per_m2": -7.85, "asymmetry": 0.9, "isotope": "137Ba", "quadrupole_coupling_size_MHz": 44.8, "highest_NQR_line_MHz": 25.2}, "U": {"Vzz_1e21_V_per_m2": null}, "Se1": {"Vzz_1e21_V_per_m2": 4.23, "asymmetry": 0.82}, "Se2": {"Vzz_1e21_V_per_m2": -5.66, "asymmetry": 0.1}}}, "ground_state": {"method": "r²SCAN+rVV10", "program": "dft", "energy_above_hull_meV_per_atom": 11, "magnetic_order": "ferromagnetic", "kind_of_order_is_decided_in_this_method": false}, "notes_on_the_results": {"notes": ["In 10²¹ V/m², Vzz comes out as −4.95 (asymmetry 0.84) at U. That isn't given as a value, since the f shell may be partly filled, and this calculation can't be relied on for which of its orbitals are filled.", "Where the asymmetry is near 1, Vzz's sign and axis say little.", "The remaining notes are on the crystal's structure and ground state.", "The magnetic order is undecided, since the lowest states are too close to rank with confidence."]}, "run_times": {"this_property": ["r²SCAN+rVV10 single point with electric field gradients (8 atoms, 140 k-points, spin-polarised): 5.1 min on 16 vCPUs (Intel Xeon)."]}}